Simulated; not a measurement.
{"formula": "Mg2CdO3", "space_group": "P-3m1", "property": "point defect", "of": {"defect": "interstitial O"}, "method": {"name": "HSE06 supercell at one k-point, with the atoms held where r²SCAN left them after a search in PBEsol, and corrected for its size", "program": "VASP 6.6.1, with our DFT code for the band gap and the permittivities, and pydefect 0.10.1 for the correction"}, "notes": ["Charges from +2 to −2 were calculated, in a supercell of 72 atoms whose images lie 9.9 Å apart. There, at one mean-value k-point, away from Γ, VASP relaxed 17 defect structures with PBEsol, and then, with r²SCAN, the best at each charge that the defect held. A relaxation stops, often at its first step in the second functional, once it is predicted to gain under 4 meV more in the first or 8 meV in the second, and that gain is counted. One that runs out of steps may have up to 50 meV left. The size correction (after Kumagai and Oba) uses a static permittivity of 12.3 to 13.3 by axis.", "Each charge's spin was chosen at a k-point that splits degenerate levels, and in PBEsol unless another came close there, so a higher one may be the true one. Only its likeliest places were calculated, so a lower one may have been missed. Only the nearest neighbours are listed, so longer bonds may be left out.", "The remaining notes are on the crystal's structure and ground state.", "The gap in r²SCAN is typically 20 to 30% too narrow, by our tests."], "caution": "Some of these results are doubtful; see the notes after them.", "values": {"host_band_gap_eV": 3.65, "stable_charges": [1, 0], "transition_levels": [{"charges": "+1/0", "above_valence_band_eV": 0.43, "below_conduction_band_eV": 3.22}]}, "structure": {"cell": {"a": 3.08, "c": 7.702}, "sites": [["Mg", "2d", "1/3", "2/3", 0.344], ["Cd", "1a", 0, 0, 0], ["O", "1b", 0, 0, 0.5], ["O", "2d", "1/3", "2/3", 0.8055]], "relaxed_in": "r²SCAN", "starting_structure": "a calculated one from the Open Quantum Materials Database"}, "ground_state": {"method": "r²SCAN", "program": "our DFT code", "energy_above_hull_meV_per_atom": 53, "magnetic_order": "none"}, "notes_on_the_results": {"notes": ["VASP then ran HSE06 on two of the defect's structures and on the perfect cell, with the atoms held. Those are the states that were stable in r²SCAN or might become so, and the hybrid hasn't tested any other charge. The valence-band top is the perfect cell's highest level, moved by r²SCAN's step from its k-point to the true top, and the gap of 3.6 eV is HSE06's by our DFT code.", "As the Fermi level rises through the gap, the defect's charge goes from +1 to 0. (+1/0) lies 0.43 eV above the valence-band top and 3.22 eV below the conduction-band bottom. No negative state was found to be stable in the gap.", "Counting from the valence-band top, the study from r²SCAN's energies, in the same gap, has (+1/0) at 0.89 eV.", "At a charge of 0, it has 1 O at 1.46 Å, and one O atom has moved 0.7 Å away from it. At a charge of +1, with one unpaired electron and 80% of the atoms' spin on four O, it has 1 O at 1.41 Å, and one O atom has moved 0.7 Å away from it.", "At a charge of +1, HSE06 leaves a force of 1.8 eV/Å, net of any in the perfect cell, on an atom, so that state might gain up to some tenths of an eV by relaxing.", "HSE06 often makes so wide a gap too narrow, by a few tenths of an eV or, in the widest, by over 2 eV, so levels may lie further from one edge or both than is given, and one just inside the true gap may be missed."], "on_the_method": {"known_error": "This sort of defect wasn't checked systematically, but donors' levels deeper than 0.1 eV were 0.3 eV from measured ones on average, and anion vacancies' 0.5 eV."}}, "run_times": {"this_property": ["Our DFT code, r²SCAN single point (6 atoms, 144 k-points): 4 s on 4 vCPUs (Intel Xeon 6975P-C).", "Our DFT code, HSE06 single point with band energies (6 atoms, 144 k-points, bands at 3 k-points): 22 s on 16 vCPUs (Intel Xeon).", "Our DFT code, r²SCAN single point with band energies (6 atoms, 400 k-points, bands at 4 k-points): 8 s on 4 vCPUs (Intel Xeon).", "Our DFT code, r²SCAN DFPT Γ-point phonons, permittivity and Born charges with their ground state (6 atoms, 243 k-points, further k-points of its own for the field's response): 14 s on 16 vCPUs (AMD EPYC).", "pydefect, finite-size charge corrections, 18 runs: 2 to 3 s each on 4 vCPUs, summing to 40 s.", "Its runs, timed or not, include those on the perfect crystal, and the semilocal search for the defect's structures."]}}